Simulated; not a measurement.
{"material": "amorphous In₈₅Zn₁₅ oxide", "nominal_atomic_percent": {"In": 35.05, "O": 58.76, "Zn": 6.19}, "how_its_cells_were_made": "The learned potential PET-MAD-S 1.6 cooled 6 melts of about 97 atoms (starting temperature 3100 to 3600 K) at 68 to 220 K/ps, with its pressure corrected to DFT's, to 45% of their starting temperature, and then to 300 K in a few ps. VASP, in r²SCAN+rVV10 without spin, then relaxed each glass's atoms and volume at 0 K. Springs kept the hot anions from pairing. So fast a quench leaves more disorder than a real glass has, and the composition may really crystallise or unmix.", "cell": "Number 6 of 6. One cell's values scatter about the glass's.", "atoms_in_the_cell": {"In": 34, "O": 57, "Zn": 6}, "structure": {"method": "A learned potential's quench, last relaxed in r²SCAN+rVV10 by our DFT code.", "cubic_cell_side_angstrom": 10.92, "positions_angstrom": {"In": [[8.34, 1.67, 9.24], [3.91, 6.47, 0.2], [7.16, 0.37, 2.82], [9.08, 2.87, 4.87], [3.0, 3.55, 10.27], [6.2, 10.35, 8.21], [10.13, 0.93, 1.91], [9.44, 8.29, 8.52], [0.67, 8.89, 0.17], [0.83, 8.72, 6.23], [5.48, 9.35, 4.98], [8.52, 4.06, 2.08], [5.94, 4.38, 6.53], [10.61, 3.34, 10.41], [2.22, 6.82, 2.98], [5.38, 3.83, 2.3], [3.41, 6.72, 6.31], [9.01, 5.16, 7.8], [0.86, 0.68, 4.9], [0.77, 3.32, 7.33], [0.58, 0.36, 8.34], [4.05, 9.37, 1.67], [6.42, 7.25, 7.9], [7.89, 9.49, 0.35], [8.8, 10.48, 6.11], [6.35, 4.58, 10.0], [5.24, 1.16, 10.87], [3.41, 9.24, 9.09], [3.15, 3.8, 5.1], [0.12, 5.66, 5.05], [6.5, 7.17, 2.09], [9.84, 8.45, 3.01], [3.47, 1.23, 7.29], [1.2, 6.31, 8.52]], "O": [[8.55, 1.99, 2.96], [5.73, 1.55, 2.02], [1.87, 5.13, 6.64], [8.84, 10.2, 2.19], [5.96, 6.41, 0.2], [6.91, 3.64, 0.84], [5.45, 8.63, 9.2], [10.1, 4.15, 3.51], [3.79, 4.58, 1.12], [9.56, 9.67, 10.12], [0.7, 10.5, 1.43], [2.13, 2.28, 8.65], [7.87, 3.69, 8.82], [10.62, 9.71, 4.65], [9.85, 4.82, 0.7], [9.55, 6.91, 4.33], [2.34, 7.97, 7.76], [3.58, 0.41, 1.04], [2.68, 5.53, 9.71], [5.41, 5.44, 8.3], [10.35, 2.01, 8.58], [10.87, 4.64, 8.82], [4.93, 2.93, 9.89], [7.0, 0.26, 10.16], [4.53, 5.34, 5.25], [1.41, 2.77, 0.58], [3.91, 2.87, 3.44], [7.49, 5.88, 6.49], [1.85, 10.71, 6.64], [10.92, 7.34, 9.92], [2.96, 8.38, 0.07], [4.6, 2.76, 6.48], [7.14, 10.8, 4.81], [1.75, 4.94, 3.72], [10.59, 7.0, 7.08], [10.06, 4.19, 6.25], [5.0, 8.0, 6.46], [1.87, 7.42, 4.95], [5.03, 10.9, 6.44], [6.77, 8.02, 3.96], [4.1, 7.32, 2.3], [10.35, 9.82, 7.42], [4.07, 10.18, 3.62], [8.51, 7.64, 1.34], [7.1, 3.08, 5.37], [0.78, 1.66, 3.11], [0.64, 7.71, 2.0], [8.26, 6.64, 9.16], [7.59, 0.84, 7.46], [9.35, 1.87, 0.21], [6.15, 9.46, 1.51], [9.98, 1.26, 5.78], [7.7, 8.95, 7.34], [4.32, 0.24, 9.04], [6.95, 5.24, 3.07], [1.86, 2.33, 5.82], [1.65, 10.34, 9.77]], "Zn": [[1.81, 0.8, 0.43], [4.0, 1.07, 2.99], [0.96, 3.52, 2.64], [6.25, 1.47, 5.95], [7.68, 6.45, 4.67], [9.39, 6.51, 0.01]]}}, "density": {"method": "The volume that VASP's r²SCAN+rVV10 gave after the learned potential's quench.", "known_error": "It was 4% from the measured density (root mean square) in 45 oxide glasses and dense films.", "g_per_cm3": 6.64}, "thermal_conductivity": {"method": "Calculated by the harmonic theory of Allen and Feldman, in r²SCAN+rVV10 without spin, by our plane-wave PAW DFT code. That relaxed the cell's atoms again at its volume, to 0.003 eV/Å, and found its force constants by perturbation theory, at 500 eV and Γ. They were interpolated to 4×4×4 wavevectors, with the long-ranged forces of the Born charges. A mode's diffusivity sums its couplings to the others by the heat flux, and we gave that sum's delta function a Gaussian's standard deviation of 1 meV, which is four spacings of the lower half of the modes. The modes have Bose–Einstein statistics, and the structure is frozen at every temperature. Anharmonicity, the long free paths of sound waves, any electrons' heat and a film's interfaces are left out.", "known_error": "It usually reads low, and it failed its check on films. For about 55 bulk oxide glasses at room temperature, it gave a median 0.8 of the measured value, and 0.65 to 1.1 for eight in ten. About a quarter of those were measured as diffusivities, which we multiplied by our own heat capacities. For 19 oxide and nitride films the median was 0.8 too, but that range was 0.5 to 1.6, and it predicted the changes between one laboratory's films no better than assuming none. In–Zn and In–Ga–Zn oxides read 0.45 to 0.75, and no oxide of Hf or Zr could be checked. Other temperatures are nearly unchecked, and the cold values can be much lower still, as Si₃N₄'s was at 100 K.", "at_300_k_w_per_m_k": 0.764, "along_x_y_and_z_at_300_k_w_per_m_k": [0.74, 0.844, 0.707], "by_temperature_w_per_m_k": {"100 K": 0.45, "150 K": 0.577, "200 K": 0.664, "250 K": 0.723, "300 K": 0.764, "400 K": 0.812, "500 K": 0.837, "600 K": 0.852}}, "dielectric_response": {"method": "Perturbation theory in r²SCAN+rVV10 by our DFT code, on a shifted 2×2×2 mesh, with the ions' part from the harmonic modes at Γ. One soft mode can dominate that part in a cell.", "known_error": "These weren't themselves checked against measurements. In 356 oxide cells both constants were a median 2% above those of a method in VASP, whose static constant erred by about 25% against measured oxides. That one was 1.6 to 1.8 times too high for five of nine films with much La or Zr, and only 0.4 to 0.6 of the four highest measured constants, those of Nb₂O₅, SrTa₂O₆, LaLuO₃ and a bismuth borate.", "electronic_dielectric_constant": 4.53, "static_dielectric_constant": 15.0, "mean_born_charges_e": {"In": 3.2, "O": -2.13, "Zn": 2.14}}, "notes_on_the_results": {"remarks": ["2 of the 6 melts showed Bragg peaks at first, and ended amorphous only when cooled again, faster."]}, "run_times": ["r²SCAN+rVV10 relaxation, perturbation theory with a field and Allen–Feldman sums in our DFT code (97 atoms): 654 s on 16 vCPUs (AMD EPYC)."]}